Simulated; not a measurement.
{"formula": "RhSnIrO6", "space_group": "P4_2nm", "property": "plasma frequency and Fermi velocity", "method": {"name": "r²SCAN", "program": "The DFT code and BoltzTraP2 26.3.1", "known_error": "In our tests on 28 metals, its plasma frequencies missed the measured ones by 13% in the median and were mostly too high, most of all in the magnets Fe and FeSn, at 1.7 and 2.6 times the measured."}, "notes": ["BoltzTraP2 interpolated the bands from 148 irreducible k-points. The sums over the Fermi surface are at 300 K, without spin–orbit coupling. The plasma frequency is Drude's, unscreened. All electrons are taken to have one mean free path λ, which isn't calculated. Correlations that make electrons heavier are left out.", "These are the figures of the magnetic order that is given, and can change much with that order.", "The remaining notes are on the crystal's structure and ground state.", "Without a U, r²SCAN can turn an insulating oxide or halide with moments into a metal.", "The magnetic orders were compared without spin–orbit coupling, which is strong on Ir, and can change which is lowest.", "r²SCAN can give a metal moments that are too large, or that the real one lacks, and can choose the wrong order."], "caution": "Some of these results are doubtful; see the notes after them.", "values": {"plasma_frequency_eV": 0.66, "rms_fermi_velocity_1e5_m_per_s": 1.16, "resistivity_times_mean_free_path_1e-16_ohm_m2": 136, "lowest_plasma_frequency_eV": 0.3, "highest_plasma_frequency_eV": 0.78, "resistivity_times_mean_free_path_along_best_axis_1e-16_ohm_m2": 97.8, "resistivity_times_mean_free_path_along_worst_axis_1e-16_ohm_m2": 622}, "structure": {"cell": {"a": 4.586, "c": 9.5}, "sites": [["Rh", "2a", 0, 0, 0], ["Sn", "2a", 0, 0, 0.3313], ["Ir", "2a", 0, 0, 0.6636], ["O", "4c", 0.1852, 0.1852, 0.8302], ["O", "4c", 0.1932, 0.1932, 0.502], ["O", "4c", 0.199, 0.199, 0.163]], "relaxed_in": "r²SCAN", "starting_structure": "a calculated one from the Alexandria database"}, "ground_state": {"method": "r²SCAN", "program": "dft", "energy_above_hull_meV_per_atom": 69, "magnetic_order": "antiferromagnetic"}, "notes_on_the_results": {"notes": ["The plasma frequency is 0.78 eV in the ab plane and 0.30 along c, with a root mean square of 0.66. On their own k-mesh, these sums have 0.14 states per eV and atom at the Fermi level.", "The resistivity times λ is 97.8 × 10⁻¹⁶ Ω m² in the ab plane and 622 along c, with a harmonic mean of 136.", "In this method it has few carriers, whose number rests on a slight overlap of the bands, so these figures are only rough."]}, "run_times": {"this_property": ["r²SCAN single point with band energies, 5 runs (36 atoms, 243 k-points, spin-polarised): from 39 s (bands at 27 k-points) to 5.0 min (bands at 320 k-points) on 16 vCPUs, summing to 15 min.", "BoltzTraP2, band interpolation and Boltzmann transport, 3 runs (36 atoms, 12 bands): from 3 s (27 irreducible k-points) to 4 s (148 irreducible k-points) on 4 vCPUs (AMD EPYC), summing to 10 s.", "Together these used 3.9 vCPU-hours."]}}